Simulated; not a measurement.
{"formula": "Sc2Re3Si4", "space_group": "P4_12_12", "property": "relaxed structure and formation energy", "method": {"name": "r²SCAN", "program": "our DFT code", "known_error": "On alloys and other crystals with few anions or none in our tests, it missed measured formation enthalpies by 0.05 eV per atom and volumes by 1.5% on average. Its competing phases and elements may have used any of our builds. Put on one zero, their energies agreed within 0.13 meV per atom in nine of ten, but about one magnetic run in fifty ended in another state."}, "notes": ["A learned potential took the relaxation's first steps, and DFT finished it. No distortion of lower symmetry was looked for, except any that an order of spins or orbitals brings, so the crystal may be unstable against one.", "The values with spin–orbit coupling rest on a further run, with no atom moved. All the others leave it out. In our tests on six compounds, our DFT code and VASP differed by 0.01 eV per atom on average in the coupling's effect on the formation energy.", "The hull is built from a list of measured and predicted phases of these elements, in the same method. Most of those were relaxed by a learned potential and then loosely by DFT, which in a few left the potential's cell as it was.", "In our tests the cohesive energies of 22 transition metals missed by 0.4 eV per atom on average, and a compound carries its elements' errors in proportion.", "The states at the Fermi level are averaged over about 0.1 eV.", "A label such as Re1 counts that element's sites, in the structure's order.", "The formation energy is relative to hcp Sc (ferromagnetic in r²SCAN, unlike the real metal; the moments lower that metal by about 40 meV per Sc atom), hcp Re and diamond Si."], "structure": {"cell": {"a": 6.594, "c": 12.404}, "sites": [["Sc", "8b", 0.0076, 0.3427, 0.2187], ["Re", "4a", 0.1682, 0.1682, 0], ["Re", "8b", 0.0188, 0.1855, 0.617], ["Si", "8b", 0.0263, 0.2774, 0.8117], ["Si", "8b", 0.1208, 0.8045, 0.9309]], "relaxed_in": "r²SCAN", "before_relaxation": {"source": "a calculated one from the Materials Project", "space_group": "P4_12_12", "cell": {"a": 6.603, "c": 12.416}, "sites": [["Sc", "8b", 0.0078, 0.3421, 0.2188], ["Re", "4a", 0.168, 0.168, 0], ["Re", "8b", 0.0193, 0.1859, 0.6173], ["Si", "8b", 0.026, 0.2777, 0.8119], ["Si", "8b", 0.1201, 0.8046, 0.9311]]}}, "values": {"formation_energy_eV_per_atom": -0.667, "energy_above_hull_meV_per_atom": 0, "cohesive_energy_eV_per_atom": 6.15, "band_gap_eV": 0.0, "states_at_fermi_level_per_eV_per_atom": 0.25, "unenhanced_sommerfeld_coefficient_mJ_per_K2_per_mol_of_atoms": 0.58, "density_g_per_cm3": 9.37, "volume_Å3_per_atom": 14.98, "magnetic_order": "none", "formation_energy_with_spin_orbit_eV_per_atom": -0.639, "band_gap_with_spin_orbit_eV": 0.0, "states_at_fermi_level_with_spin_orbit_per_eV_per_atom": 0.27, "dimensions_of_bonding": 3, "is_polar": false, "nearest_neighbours_Å": {"Re–Si": 2.41, "Sc–Si": 2.7}, "neighbours": {"Sc": "7 Si at 2.70 to 2.93 Å, 6 Re at 2.95 to 3.40 Å and 3 Sc (1 at 3.36 and 2 at 3.43 Å)", "Re1": "6 Si (2 at 2.51, 2 at 2.57 and 2 at 2.62 Å), 4 Re (2 at 3.00 and 2 at 3.01 Å) and 4 Sc (2 at 3.05 and 2 at 3.13 Å)", "Re2": "6 Si at 2.41 to 2.57 Å, 4 Sc at 2.95 to 3.40 Å and 3 Re (1 at 3.00, 1 at 3.01 and 1 at 3.29 Å)", "Si1": "5 Re at 2.49 to 2.62 Å, 1 Si at 2.54 Å and 3 Sc (1 at 2.70 and 2 at 2.77 Å)", "Si2": "4 Re (2 at 2.41, 1 at 2.49 and 1 at 2.57 Å), 1 Si at 2.54 Å and 4 Sc at 2.72 to 2.93 Å"}, "lowest_mixture_of_other_formulas": [{"formula": "Sc5Re8Si12", "space_group": "Amm2", "share_of_atoms": 0.772, "formation_energy_eV_per_atom": -0.641, "structure_is_from": "the Materials Project"}, {"formula": "ScReSi", "space_group": "Pnma", "share_of_atoms": 0.185, "formation_energy_eV_per_atom": -0.695, "structure_is_from": "Alexandria"}, {"formula": "ScRe4Si2", "space_group": "P4_2/mnm", "share_of_atoms": 0.043, "formation_energy_eV_per_atom": -0.481, "structure_is_by_analogy": true}], "energy_above_that_mixture_meV_per_atom": -23}, "measured": ["Measured: volume 15.04 Å³/atom (diffraction)."], "notes_on_the_results": {"notes": ["Another structure of this formula, one built by analogy with a form of Sc₂W₃Si₄, in space group Pnma, lies 31 meV per atom above the crystal.", "The relaxed crystal is itself among the listed phases, one from the Materials Project, and the Materials Project or the COD lists a sample in its space group.", "No lower state came from starting with parallel spins."]}, "run_times": {"relaxation_and_ground_state": ["The learned potential PET-MAD, first guess at the structure, which DFT may not use (36 atoms): 9 s on 4 vCPUs (AMD EPYC).", "Our DFT code, r²SCAN single point, 2 runs (36 atoms): 52 s (64 k-points, light settings) and 80 s (16 k-points, spin-polarised) on 4 vCPUs (Intel Xeon).", "Our DFT code, r²SCAN single point, 3 runs (36 atoms): from 22 s (64 k-points, spin-polarised, light settings) to 39 s (192 k-points) on 16 vCPUs (Intel Xeon), summing to 92 s.", "Our DFT code, r²SCAN relaxation (36 atoms, 64 k-points, 8 steps): 49 s on 16 vCPUs (Intel Xeon).", "Our DFT code, r²SCAN single point with band energies (36 atoms, 100 k-points, bands at 63 k-points): 1.8 min on 16 vCPUs (Intel Xeon).", "Our DFT code, r²SCAN single point with density of states (36 atoms, 75 k-points, 600-point k-mesh for the density of states): 77 s on 16 vCPUs (Intel Xeon).", "Our DFT code, r²SCAN+SOC single point with density of states (36 atoms, 75 k-points, 600-point k-mesh for the density of states): 2.8 min on 16 vCPUs (Intel Xeon).", "Together these used 2.3 vCPU-hours."]}}